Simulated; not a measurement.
{"material": "amorphous SiO₂/largely crystalline HfO₂ with an oxide layer of Sn, at 3.6×10¹⁴ cations/cm²", "family": "thinner and thicker dipole layers between amorphous silica and largely crystalline hafnia", "design": {"dopant": "Sn", "codopant": null, "share": 50, "cations": 4}, "added_cations_1e14_per_cm2": {"Sn": 3.63}, "method": "Learned potentials made this structure. NEP89 quenched the two films, and PET-MAD relaxed them, and then, with every mass set to 25 u, melted the middle of the stack at 5000 K, held it at 3200 K for 4.5 ps, cooled it to 1400 K in 9 ps and then to 100 K, and relaxed it. r²SCAN at 500 eV (PAW, Γ point, dipole correction) then relaxed it for up to 12 steps, towards 0.12 eV/Å. Atoms tagged 0 stayed where the potentials put them, and those tagged 2 moved as one body. The undoped stacks' and crystalline oxides' values were calculated beforehand in the DFT code, with the same PAW files. A threshold shift is the vacuum step of a blank, which is the same stack with a layer of HfO₂, less this stack's. The blank's layer has as many cations as this one. What HSE06 adds to the blank is taken from a blank with eight. No cell was tested for whether bonds still join the silica to the hafnia.", "check_against_measurements": "At this dose the method failed its check. With La, Al and Y, mean shifts from the blank were 0.165 V off, where predicting no shift gives 0.166, though the three came out in the measured order. From the stack with no layer, which wasn't the check's zero, they were 0.05 V off. The measured values were interpolated or scaled from other doses, and the other elements and quantities are unchecked at this one. No measured shift was compared for Sn.", "limits": "There is no silicon channel, gate metal or fixed charge, and the layer was put at the interface by hand. The potentials have no explicit long-range electrostatics. PET-MAD's energies favour large dipoles more than r²SCAN's do, so it probably exaggerates differences between layers. The slab's free faces can set its gap. The melt's height is fixed by an assumed volume for each oxide, which the added thickness mostly repeats.", "note": "This is one small glass. Its step scatters from glass to glass by 0.6 to 1.2 V, depending on the layer, so only the mean of many is a prediction. A state's shares are as the DFT code divides it among the atoms, and another division would give other shares.", "zero_of_the_shifts": "The blank only adds HfO₂ to HfO₂, which should shift nothing, yet its vacuum step lies 0.21 ± 0.05 V from that of the stack with no layer, for an unknown cause. So the zero of these shifts is unsure by about that much, and those from the blank were mostly more negative than the measured ones. This layer's mean shift is negative from the blank and positive from the stack with no layer, so the calculation doesn't show which way it moves a threshold.", "threshold_shift_of_all_cells_V": {"mean": -0.082, "standard_error": 0.066, "cells": 118, "mean_from_the_stack_with_no_layer": 0.111}, "r2SCAN": {"vacuum_step_hafnia_less_silica_eV": -1.081, "slab_gap_eV": 2.84, "highest_filled_state_shares": {"Si": 0.0, "O": 0.96, "Hf": 0.04, "Sn": 0.0}, "lowest_empty_state_shares": {"Si": 0.02, "O": 0.6, "Hf": 0.04, "Sn": 0.33}, "threshold_shift_V": -0.877, "largest_force_left_eV_per_angstrom": 0.634, "dopants": {"Sn": {"effective_coordination_number": 4.38, "oxygen_bond_angstrom": 2.011, "share_of_its_oxygens_on_Si": 0.5, "share_of_its_oxygens_on_Hf": 0.29}}, "Si_O_Si_bridges": 40, "oxygens_on_one_Si": 16, "O_O_bonds": 0}, "structure_from_the_learned_potentials": {"cell_angstrom": [10.5, 10.5, 28.0], "elements": "Si Si Si O Si O Si O O O O Si Si Si Si O O Si O Si Si O O Si O Si O O Si O O Si O Si O Si Si O Si Si Si O O O O O O O O Si O O O O Si O O O O O O O O O O O O O O O O O O Hf Hf O O O O O O O O O Hf O O O O O O O O Hf O O O Hf O Hf O O Hf O Hf Hf Hf O O O Hf O O Hf Hf O O Hf O O Hf Hf O O O Hf Hf O O Hf Hf O Hf O O O O Hf Hf O O Hf O O O O Sn O O O O O Sn O Sn Sn", "tags": "101111000111011101011101101001101000010001110000010101001001000001010111211112112111222122212111221211221122222222112222112121111211212112121221111111111111", "positions_angstrom": [[7.907, 7.75, 15.667], [4.583, 10.281, 6.215], [3.084, 5.72, 11.276], [6.746, 9.944, 13.663], [5.351, 9.314, 13.085], [8.319, 4.148, 10.17], [7.96, 3.932, 8.6], [3.571, 0.845, 5.457], [2.392, 4.998, 7.719], [1.916, 1.65, 18.242], [4.69, 5.806, 11.8], [5.894, 6.778, 11.326], [2.43, 1.911, 5.974], [0.321, 1.702, 17.806], [10.461, 1.069, 13.426], [3.359, 2.283, 12.803], [4.439, 0.126, 7.818], [9.416, 4.086, 13.737], [9.932, 1.533, 7.473], [8.604, 5.383, 11.171], [9.679, 10.189, 10.879], [1.209, 8.74, 15.135], [4.771, 2.489, 8.995], [8.284, 9.498, 13.452], [2.847, 4.175, 10.902], [3.667, 1.329, 8.619], [3.107, 6.514, 9.844], [2.744, 3.464, 5.546], [8.448, 7.494, 6.772], [5.923, 8.178, 12.03], [10.435, 8.981, 10.098], [3.612, 7.319, 6.502], [0.16, 0.618, 11.816], [7.721, 10.218, 6.033], [0.664, 5.128, 5.853], [2.115, 6.365, 8.55], [6.062, 6.389, 8.24], [5.978, 3.064, 11.638], [2.249, 4.91, 6.094], [8.604, 1.15, 8.327], [9.87, 1.815, 5.869], [1.468, 0.962, 13.975], [8.967, 6.775, 10.471], [5.962, 6.908, 9.751], [9.361, 3.34, 5.532], [0.924, 1.578, 5.404], [7.606, 2.42, 8.142], [9.434, 7.773, 8.049], [8.337, 8.736, 5.731], [10.027, 7.531, 9.501], [4.711, 6.505, 7.38], [3.071, 1.092, 10.206], [7.852, 10.403, 7.646], [8.61, 9.466, 11.856], [9.651, 4.77, 6.275], [9.295, 4.494, 7.848], [0.684, 6.448, 9.27], [6.132, 10.405, 5.688], [3.072, 6.178, 5.446], [7.128, 5.782, 11.908], [4.128, 8.732, 5.916], [7.008, 7.414, 7.465], [8.808, 6.131, 5.941], [6.715, 4.896, 8.23], [2.352, 7.602, 7.511], [0.019, 6.74, 17.19], [8.712, 0.802, 5.29], [8.508, 8.018, 14.163], [2.51, 1.845, 7.601], [8.988, 0.724, 9.833], [10.252, 3.105, 17.22], [9.577, 4.91, 12.327], [8.655, 1.672, 22.637], [3.226, 3.489, 18.462], [8.403, 10.263, 18.471], [9.926, 2.578, 13.478], [2.094, 8.676, 18.106], [8.625, 3.423, 20.682], [2.134, 5.199, 18.209], [4.79, 6.908, 17.255], [0.97, 8.658, 22.71], [4.418, 8.707, 19.096], [4.679, 3.597, 17.17], [4.366, 10.399, 17.113], [4.779, 5.16, 21.167], [8.658, 8.665, 22.646], [8.622, 10.412, 20.69], [7.781, 6.34, 16.543], [5.899, 3.414, 20.87], [3.409, 1.665, 22.649], [8.628, 6.923, 20.681], [4.471, 1.688, 18.964], [0.655, 6.917, 20.881], [1.04, 5.112, 16.311], [2.238, 6.31, 12.48], [2.303, 3.398, 16.107], [3.41, 8.656, 22.637], [7.369, 6.914, 22.263], [9.753, 5.129, 19.079], [10.035, 5.169, 21.168], [5.148, 1.761, 15.338], [8.855, 8.645, 16.668], [7.363, 3.418, 22.263], [3.376, 6.894, 20.689], [8.8, 6.863, 18.474], [3.162, 10.391, 18.619], [10.035, 8.664, 21.18], [3.369, 10.417, 20.692], [3.37, 3.405, 20.683], [3.408, 5.152, 22.643], [10.035, 1.666, 21.175], [0.968, 1.667, 22.705], [0.965, 5.166, 22.701], [7.366, 10.416, 22.271], [2.463, 7.733, 13.92], [7.151, 3.448, 16.999], [0.647, 3.416, 20.884], [2.12, 10.412, 22.28], [6.219, 8.662, 22.694], [0.648, 10.414, 20.897], [8.527, 3.452, 18.546], [6.026, 5.17, 17.366], [6.214, 5.165, 22.692], [2.264, 6.296, 15.45], [8.655, 5.173, 22.634], [3.291, 6.881, 18.565], [5.869, 1.747, 17.24], [4.773, 4.55, 14.419], [7.294, 5.263, 18.825], [2.118, 6.908, 22.274], [5.708, 8.872, 17.34], [6.947, 0.016, 17.032], [4.778, 1.666, 21.172], [9.816, 8.676, 19.04], [6.216, 1.671, 22.696], [9.877, 1.654, 19.139], [7.441, 1.661, 18.755], [4.786, 8.66, 21.17], [0.425, 8.707, 16.855], [5.894, 10.415, 20.886], [4.611, 10.493, 12.28], [2.119, 3.412, 22.271], [5.901, 6.91, 20.872], [4.532, 5.158, 19.069], [7.834, 4.061, 14.115], [10.255, 4.83, 14.854], [4.182, 2.738, 10.916], [6.387, 8.214, 15.628], [2.028, 9.02, 12.408], [4.276, 8.56, 14.043], [9.329, 0.089, 14.07], [10.342, 0.262, 17.193], [6.187, 4.25, 13.134], [7.216, 8.529, 18.668], [3.668, 2.889, 14.772], [2.651, 0.337, 12.393]]}, "structure_after_r2SCAN": {"cell_angstrom": [10.5, 10.5, 28.0], "elements": "Si Si Si O Si O Si O O O O Si Si Si Si O O Si O Si Si O O Si O Si O O Si O O Si O Si O Si Si O Si Si Si O O O O O O O O Si O O O O Si O O O O O O O O O O O O O O O O O O Hf Hf O O O O O O O O O Hf O O O O O O O O Hf O O O Hf O Hf O O Hf O Hf Hf Hf O O O Hf O O Hf Hf O O Hf O O Hf Hf O O O Hf Hf O O Hf Hf O Hf O O O O Hf Hf O O Hf O O O O Sn O O O O O Sn O Sn Sn", "tags": "101111000111011101011101101001101000010001110000010101001001000001010111211112112111222122212111221211221122222222112222112121111211212112121221111111111111", "positions_angstrom": [[7.953, 7.544, 15.205], [4.583, 10.281, 6.215], [3.106, 5.616, 11.225], [6.829, 9.924, 13.477], [5.4, 9.252, 13.047], [8.303, 4.107, 10.164], [7.96, 3.932, 8.6], [3.571, 0.845, 5.457], [2.392, 4.998, 7.719], [1.912, 1.452, 17.777], [4.703, 5.59, 11.678], [5.918, 6.594, 11.36], [2.43, 1.911, 5.974], [0.331, 1.517, 17.332], [10.644, 0.917, 13.274], [3.384, 2.247, 12.721], [4.439, 0.126, 7.818], [9.753, 3.968, 13.502], [9.932, 1.533, 7.473], [8.629, 5.346, 11.139], [9.789, 10.146, 10.737], [1.013, 8.452, 14.68], [4.771, 2.489, 8.995], [8.346, 9.457, 13.214], [2.794, 4.105, 10.781], [3.667, 1.329, 8.619], [3.079, 6.513, 9.86], [2.744, 3.464, 5.546], [8.448, 7.494, 6.772], [5.854, 7.963, 12.13], [10.538, 8.917, 10.007], [3.612, 7.319, 6.502], [0.362, 0.458, 11.673], [7.721, 10.218, 6.033], [0.664, 5.128, 5.853], [2.115, 6.365, 8.55], [6.062, 6.389, 8.24], [6.045, 2.914, 11.589], [2.249, 4.91, 6.094], [8.604, 1.15, 8.327], [9.87, 1.815, 5.869], [1.622, 0.654, 13.855], [8.948, 6.755, 10.446], [6.009, 6.842, 9.785], [9.361, 3.34, 5.532], [0.924, 1.578, 5.404], [7.606, 2.42, 8.142], [9.434, 7.773, 8.049], [8.337, 8.736, 5.731], [10.034, 7.473, 9.477], [4.711, 6.505, 7.38], [3.081, 1.051, 10.185], [7.852, 10.403, 7.646], [8.631, 9.479, 11.626], [9.651, 4.77, 6.275], [9.295, 4.494, 7.848], [0.667, 6.374, 9.239], [6.132, 10.405, 5.688], [3.072, 6.178, 5.446], [7.177, 5.628, 11.961], [4.128, 8.732, 5.916], [7.008, 7.414, 7.465], [8.808, 6.131, 5.941], [6.715, 4.896, 8.23], [2.352, 7.602, 7.511], [-0.08, 6.605, 16.853], [8.712, 0.802, 5.29], [8.595, 7.916, 13.746], [2.51, 1.845, 7.601], [9.088, 0.753, 9.797], [10.316, 2.952, 16.757], [9.755, 4.85, 12.134], [8.632, 1.492, 22.137], [3.235, 3.293, 18.058], [8.407, 10.084, 17.995], [10.327, 2.488, 13.251], [2.074, 8.624, 17.648], [8.601, 3.242, 20.182], [2.058, 4.926, 18.079], [4.932, 6.745, 16.775], [0.947, 8.478, 22.21], [4.409, 8.532, 18.534], [4.696, 3.301, 16.711], [4.446, 10.342, 16.602], [4.756, 4.98, 20.666], [8.635, 8.484, 22.146], [8.599, 10.231, 20.19], [7.823, 6.118, 16.022], [5.876, 3.233, 20.37], [3.386, 1.484, 22.148], [8.604, 6.742, 20.181], [4.486, 1.51, 18.52], [0.631, 6.736, 20.381], [0.994, 4.977, 16.278], [2.337, 6.132, 12.528], [2.369, 3.384, 15.821], [3.387, 8.475, 22.137], [7.345, 6.733, 21.763], [9.744, 4.929, 18.55], [10.011, 4.988, 20.668], [5.498, 1.829, 14.739], [8.833, 8.456, 16.245], [7.34, 3.238, 21.763], [3.352, 6.714, 20.188], [8.689, 6.7, 18.02], [3.215, 10.242, 18.127], [10.012, 8.483, 20.679], [3.346, 10.237, 20.192], [3.347, 3.224, 20.183], [3.385, 4.971, 22.143], [10.012, 1.486, 20.675], [0.945, 1.486, 22.205], [0.942, 4.986, 22.2], [7.343, 10.235, 21.771], [2.53, 7.704, 13.744], [7.197, 3.255, 16.527], [0.624, 3.236, 20.384], [2.096, 10.231, 21.78], [6.196, 8.481, 22.194], [0.625, 10.233, 20.397], [8.52, 3.298, 18.067], [5.998, 4.964, 16.818], [6.19, 4.984, 22.192], [2.39, 6.404, 15.903], [8.632, 4.992, 22.133], [3.263, 6.695, 17.884], [5.958, 1.54, 16.805], [5.104, 4.57, 14.422], [7.276, 5.09, 18.302], [2.095, 6.727, 21.773], [5.72, 8.711, 16.812], [7.012, -0.176, 16.514], [4.755, 1.485, 20.672], [9.79, 8.53, 18.561], [6.193, 1.49, 22.196], [9.847, 1.483, 18.631], [7.408, 1.475, 18.292], [4.763, 8.479, 20.67], [0.406, 8.525, 16.488], [5.871, 10.234, 20.386], [4.704, 10.388, 12.132], [2.096, 3.232, 21.771], [5.877, 6.73, 20.372], [4.533, 4.961, 18.498], [8.212, 3.776, 13.973], [10.583, 4.805, 14.554], [4.209, 2.756, 10.901], [6.435, 7.996, 15.118], [2.275, 8.843, 12.173], [4.246, 8.708, 14.079], [9.388, 0.054, 13.844], [10.334, 0.094, 16.703], [6.475, 3.834, 13.213], [7.184, 8.367, 18.189], [3.848, 2.895, 14.631], [2.765, 0.226, 12.201]]}, "run_times": ["melt and quench of 2 cells with the learned potential PET-MAD, 64 runs (156 atoms): 2,024 to 5,084 s each on 4 vCPUs (AMD EPYC, Intel Xeon).", "r²SCAN relaxation, 128 runs (156 atoms): 91 to 918 s each on 16 vCPUs (AMD EPYC, Intel Xeon).", "HSE06 single point, 4 runs (156 atoms): 401 to 711 s each on 16 vCPUs (AMD EPYC, Intel Xeon)."]}